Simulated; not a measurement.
{"formula": "Sc6Bi5Sb", "space_group": "C2/m", "property": "Bader charges", "method": {"name": "r²SCAN+rVV10, with Bader's analysis of the density", "program": "our DFT code", "known_error": "In our tests on over 100 crystals, our DFT code's and VASP's mean charges of an element differed by 0.01 e in the median, and by about 0.3 e at most, in perchlorates, where our DFT code's match a calculation with all the electrons."}, "notes": ["A Bader charge is not an oxidation state: in a salt it's usually smaller, and in an alloy it also counts how the atoms share the space.", "Our own script averages the atoms' charges, and gives any maximum of the density on a bond between two like atoms of a non-metal or metalloid to those atoms.", "Electrons between the atoms, as in an electride, count as an atom's unless the density has a maximum there.", "The values leave out spin–orbit coupling."], "values": {"mean_charges_e": {"Sc": 1.55, "Bi": -1.53, "Sb": -1.66}, "mean_basin_volumes_Å3": {"Sc": 12.6, "Bi": 40.5, "Sb": 39.6}}, "structure": {"cell": {"a": 7.302, "b": 12.642, "c": 7.307, "beta": 109.45}, "sites": [["Sc", "4i", 0.2541, 0, 0.749], ["Sc", "8j", 0.2468, 0.3354, 0.7471], ["Bi", "2a", 0, 0, 0], ["Bi", "4g", 0, 0.3317, 0], ["Bi", "4h", 0, 0.1663, 0.5], ["Sb", "2d", 0, 0.5, 0.5]], "relaxed_in": "r²SCAN+rVV10", "starting_structure": "a calculated one from the Alexandria database"}, "ground_state": {"method": "r²SCAN+rVV10", "program": "our DFT code", "energy_above_hull_meV_per_atom": 7, "magnetic_order": "none"}, "run_times": {"this_property": ["Our DFT code, r²SCAN+rVV10 single point with Bader charges (12 atoms, 288 k-points): 24 s on 16 vCPUs (AMD EPYC)."]}}